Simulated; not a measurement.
{"formula": "K3LaBi2O6", "space_group": "P-3m1", "property": "electric field gradients and quadrupole couplings", "method": {"name": "r²SCAN", "program": "dft", "known_error": "In our tests on 74 crystals, 83 quadrupole couplings of various elements lay typically 10% from the measured ones, and within 25% four times in five, though small ones can be far off."}, "notes": ["The gradients are for atoms at rest. Vzz is the tensor's principal value of largest size. A coupling is the size of eQVzz/h, for the isotope's tabulated quadrupole moment Q (Stone, IAEA, INDC(NDS)-0833, 2021, and for Bi arXiv:2503.19488). A site's number counts its element's sites in the structure's order. The gradients are calculated with harder PAW data than usual, which can change the gradients at elements other than Bi by about a tenth.", "Spin–orbit coupling is left out, which can move the gradients at and beside Bi. In our tests it moved some heavy elements' by next to nothing, and Bi's in Bi₂Se₃ by over half."], "structure": {"cell": {"a": 6.328, "c": 7.131}, "sites": [["K", "1a", 0, 0, 0], ["K", "2d", "1/3", "2/3", 0.3774], ["La", "1b", 0, 0, 0.5], ["Bi", "2d", "1/3", "2/3", 0.851], ["O", "6i", 0.1737, 0.8263, 0.703]], "relaxed_in": "r²SCAN", "starting_structure": "a guess, made by putting other elements into another crystal's structure, and relaxing or resizing it with learned potentials"}, "values": {"sites": {"K1": {"Vzz_1e21_V_per_m2": -3.3, "asymmetry": 0.0, "isotope": "39K", "quadrupole_coupling_size_MHz": 4.81, "highest_NQR_line_MHz": 2.4}, "K2": {"Vzz_1e21_V_per_m2": 0.26, "asymmetry": 0.0, "isotope": "39K", "quadrupole_coupling_size_MHz": 0.383, "highest_NQR_line_MHz": 0.191}, "La": {"Vzz_1e21_V_per_m2": -4.91, "asymmetry": 0.0, "isotope": "139La", "quadrupole_coupling_size_MHz": 24.4, "highest_NQR_line_MHz": 5.24}, "Bi": {"Vzz_1e21_V_per_m2": -55.0, "asymmetry": 0.0, "Vzz_axis": "along c", "isotope": "209Bi", "quadrupole_coupling_size_MHz": 561, "highest_NQR_line_MHz": 93.5}, "O": {"Vzz_1e21_V_per_m2": 7.52, "asymmetry": 0.18, "isotope": "17O", "quadrupole_coupling_size_MHz": 4.66, "highest_NQR_line_MHz": 1.39}}}, "ground_state": {"method": "r²SCAN", "program": "dft", "energy_above_hull_meV_per_atom": 0, "magnetic_order": "none"}, "notes_on_the_results": {"notes": ["By Löwdin's projections, Bi's p orbital along the axis of Vzz holds 0.90 electrons, and the two across it 0.61 each on average. These counts move charge from anions to cations, so they compare only between sites with like neighbours, and to about 0.03 electron. In our tests such counts followed large changes of a gradient, but not always those of about 10%.", "The remaining notes are on the crystal's structure and ground state.", "Without spin–orbit coupling, a wide gap in r²SCAN of an oxide of Bi is typically within about 10% of the measured edge of absorption."]}, "run_times": {"this_property": ["r²SCAN single point with electric field gradients (12 atoms, 180 k-points, 800 eV cutoff): 34 s on 4 vCPUs (Intel Xeon).", "r²SCAN single point (12 atoms, 180 k-points): 17 s on 4 vCPUs (Intel Xeon).", "Together these used 3.4 vCPU-minutes."]}}